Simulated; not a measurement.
{"formula": "SrIrF6", "space_group": "Fm-3m", "property": "lattice thermal conductivity", "of": {"temperature_K": 300}, "method": {"name": "harmonic phonons by finite displacements in r²SCAN", "program": "Our DFT code for the forces and phonopy 4.13 for the interpolation, with our own scripts for the force constants and sums", "known_error": "In our tests of r²SCAN, 11 of 136 crystals with a measured structure had an imaginary mode, and in 7 crystals whose lowest mode was at 20i to 73i cm⁻¹, VASP's lay within 9 cm⁻¹ of it."}, "notes": ["Its magnetic state has less symmetry than its space group, as has any distortion that comes with it, which can split modes, and where it makes two kinds of one named point, the softer is listed.", "The values leave out spin–orbit coupling.", "The remaining notes are on the crystal's structure and ground state.", "With spin–orbit coupling a gap in r²SCAN is usually too narrow, so it needn't be nearer the real one than the gap without.", "The magnetic orders were compared without spin–orbit coupling, which is strong on Ir, and can change which is lowest.", "r²SCAN can choose the wrong magnetic order, or give one to a crystal that really has none."], "caution": "Some of these results are doubtful; see the notes after them.", "structure": {"cell": {"a": 8.681}, "sites": [["Sr", "4a", 0, 0, 0], ["Ir", "4b", 0.5, 0.5, 0.5], ["F", "24e", 0.2766, 0, 0]], "relaxed_in": "r²SCAN", "starting_structure": "a calculated one from the Alexandria database"}, "values": {"conductivity_W_per_m_K": null}, "ground_state": {"method": "r²SCAN", "program": "our DFT code", "energy_above_hull_meV_per_atom": 47, "magnetic_order": "ferromagnetic", "kind_of_order_is_decided_in_this_method": false}, "notes_on_the_results": {"notes": ["No conductivity was calculated, since the Boltzmann equation needs every phonon to be real.", "There are imaginary modes at 3 of the 4 wavevectors that were calculated. The lowest calculated mode is 29i cm⁻¹ at Γ. It has 100% of its kinetic energy on F. F moves furthest. So the crystal would distort at 0 K, unless zero-point motion prevents it. Heat can make such a structure stable, which harmonic phonons can't show.", "The remaining notes are on the crystal's structure and ground state.", "The crystal lies 47 meV per atom above another structure of this formula, one built by analogy with a form of BaIrF₆, in space group P-1.", "The magnetic order is undecided, since the lowest states are too close to rank with confidence.", "The gap depends on the order: in r²SCAN and on the same k-points, another state, with opposed spins and no net moment, has a gap that is 0.07 eV wider.", "A distortion to a lower symmetry shifts atoms by up to 0.04 Å, which is averaged out in the structure that is given.", "Without a U, the gap in r²SCAN of a compound with moments on an open d shell can be several times too narrow.", "Spin–orbit coupling takes the ground state's largest spin moment from 0.52 to 0.03 μB."]}, "run_times": {"this_property": ["Our DFT code, r²SCAN single point (8 atoms, 8×8×8 k-mesh, spin-polarised): 27 s on 4 vCPUs (AMD EPYC).", "Our DFT code, r²SCAN single point, 24 runs (spin-polarised): from 34 s (8 atoms, 8×8×8 k-mesh) to 4.8 min (16 atoms, 256 k-points) on 16 vCPUs, summing to 45 min.", "Our DFT code, PBEsol+U single point, 7 runs (spin-polarised): from 9 s (16 atoms, 3×3×3 k-mesh, light settings) to 33 s (16 atoms, 256 k-points) on 4 vCPUs (AMD EPYC), summing to 1.8 min.", "Our DFT code, PBEsol+U search for the lowest filling of the orbitals, 2 runs (16 atoms, 8 k-points, spin-polarised, light settings): 6 to 71 s each on 4 vCPUs (AMD EPYC).", "Our DFT code, PBEsol+U relaxation (16 atoms, 64 k-points, spin-polarised, 7 steps): 24 s on 16 vCPUs (Intel Xeon).", "Our DFT code, PBEsol+U single point with band energies, 3 runs (8 atoms, 6×6×6 k-mesh, spin-polarised): from 7 s (bands at 17 k-points) to 15 s (bands at 94 k-points) on 4 vCPUs (AMD EPYC), summing to 30 s.", "Our DFT code, PBEsol+U DFPT permittivity and Born charges with their ground state (8 atoms, 5×5×5 k-mesh, further k-points of its own for the field's response, spin-polarised): 81 s on 16 vCPUs (Intel Xeon).", "phonopy, phonon spectrum and thermal properties from given force constants (8 atoms): 3 s on 4 vCPUs (AMD EPYC).", "phonopy, phonon density of states from given force constants (8 atoms): 2 s on 4 vCPUs (AMD EPYC).", "Together these used 13 vCPU-hours."]}}